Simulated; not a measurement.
{"formula": "TaSeS2", "space_group": "Pnma", "property": "orbital make-up of the electronic states", "method": {"name": "r²SCAN, with Löwdin's projections of the states", "program": "our DFT code", "known_error": "In our tests on 61 crystals, our DFT code and VASP agreed within 0.05 eV on a centre and 1 point on a share nine times in ten, but another choice of orbitals often changes a share by 10 to 60% of itself, and typically moves a centre by 0.1 eV, or by 0.3 for an early metal's d and 0.7 for a metal's p."}, "notes": ["Our DFT code projects the states on free atoms' orbitals, made orthogonal by Löwdin's method, and our own script averages over energy, so counts and shares are approximate.", "A shell's centre is the mean energy of the middle 80% of its filled states, over all its element's atoms, and its marks are the means around their 10% and 90% points. Its count includes its share of the bonds, so a formally empty shell has one too.", "Energies are from the Fermi level, and states are counted down to −17 eV. A shell may have gaps between its marks, so its centre is a mean and needn't be a level. Weight in a distant band can pull a mark far out, and the centre too.", "Densities of states are of both spins, and are converged to about 5%, except beside narrow peaks and in dips. Those at the Fermi level are averaged over about 0.1 eV, so beside a steep edge they take in its tail.", "The rest of the states lies in shells that aren't named, such as most elements' outer s, or in no orbital, as between the atoms. Most metals' empty p shells aren't projected on, so their neighbours' counts and shares take in part of that weight.", "These states are calculated without spin–orbit coupling, which would split Se 4p and Ta 5d."], "structure": {"cell": {"a": 10.714, "b": 3.364, "c": 10.05}, "sites": [["Ta", "4c", 0.0399, 0.25, 0.1748], ["Se", "4c", 0.3412, 0.25, 0.8252], ["S", "4c", 0.1032, 0.25, 0.728], ["S", "4c", 0.3773, 0.25, 0.5134]], "relaxed_in": "r²SCAN", "starting_structure": "a calculated one from the Alexandria database"}, "values": {"filled_shells": {"Ta 5d": {"electrons_per_atom": 3.6, "centre_eV": null, "lower_mark_eV": null, "upper_mark_eV": -1.8}, "Se 4p": {"electrons_per_atom": 4.2, "centre_eV": -3.43, "lower_mark_eV": -6.0, "upper_mark_eV": -1.4}, "S 3p": {"electrons_per_atom": 4.4, "centre_eV": -3.73, "lower_mark_eV": -6.0, "upper_mark_eV": -1.6}}, "states_at_the_fermi_level_per_eV_per_atom": 0.17, "mean_states_per_eV_per_atom_in_ranges_from_the_fermi_level": {"−1.5 to 0 eV": 0.21, "−0.3 to 0 eV": 0.14, "0 to 0.3 eV": 0.35, "0 to 1.5 eV": 0.43}, "shares_at_the_fermi_level_percent": {"Ta 5d": 40, "S 3p": 31, "Se 4p": 22, "the rest": 7}, "states_at_the_fermi_level_per_eV_per_atom_of_its_element": {"Ta 5d": 0.28, "Se 4p": 0.15, "S 3p": 0.11}}, "ground_state": {"method": "r²SCAN", "program": "our DFT code", "energy_above_hull_meV_per_atom": 92, "magnetic_order": "none"}, "notes_on_the_results": {"notes": ["Part of Ta 5d lies far down, among the s bands, which pull its lower mark down to −11.2 eV, and can pull its centre too, which comes out at −4.43 eV, so neither is given as a value.", "Within 1.5 eV of the Fermi level the density of states, per eV and atom and averaged over about 0.1 eV, is highest (0.62) at +0.30 eV. Within 1.5 eV of the Fermi level it is lowest (0.12) at −0.30 eV."]}, "run_times": {"this_property": ["Our DFT code, r²SCAN single point with density of states (16 atoms, 176 k-points, 840-point k-mesh for the density of states): 83 s on 16 vCPUs (Intel Xeon)."]}}